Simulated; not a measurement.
{"material": "amorphous Si₅₄Al₄₆ oxide", "nominal_atomic_percent": {"Al": 16.61, "O": 63.9, "Si": 19.49}, "how_its_cells_were_made": "The learned potential PET-MAD-S 1.6 cooled 6 melts of about 97 atoms (starting temperature 3800 to 4200 K) at 84 to 92 K/ps, with its pressure corrected to DFT's, to 45% of their starting temperature, and then to 300 K in a few ps. VASP, in r²SCAN+rVV10 without spin, then relaxed each glass's atoms and volume at 0 K. Springs kept the hot anions from pairing. So fast a quench leaves more disorder than a real glass has, and the composition may really crystallise or unmix.", "cell": "Number 4 of 6. One cell's values scatter about the glass's.", "atoms_in_the_cell": {"Al": 16, "O": 62, "Si": 19}, "structure": {"method": "A learned potential's quench, last relaxed in r²SCAN+rVV10 by our DFT code.", "cubic_cell_side_angstrom": 10.773, "positions_angstrom": {"Al": [[1.7, 6.59, 4.39], [5.27, 5.02, 0.6], [1.7, 3.2, 9.12], [2.52, 3.74, 1.26], [0.3, 7.59, 9.6], [7.16, 3.5, 7.44], [0.36, 10.67, 9.39], [5.7, 9.06, 1.02], [7.27, 7.19, 7.38], [1.6, 0.88, 0.62], [3.0, 0.96, 8.12], [10.21, 3.05, 2.95], [5.13, 3.89, 3.49], [5.75, 7.52, 9.64], [3.08, 9.13, 9.69], [9.38, 7.7, 3.64]], "O": [[1.33, 1.15, 8.6], [3.17, 8.69, 7.98], [8.59, 7.81, 2.17], [5.14, 8.15, 2.3], [3.99, 0.3, 4.02], [8.82, 6.03, 0.17], [9.43, 2.71, 1.44], [3.48, 3.58, 2.83], [6.79, 4.54, 10.76], [10.63, 0.71, 0.17], [10.51, 6.24, 8.7], [1.16, 8.03, 5.32], [9.31, 10.66, 8.57], [1.8, 10.12, 10.45], [9.86, 8.31, 10.65], [3.39, 0.57, 6.54], [7.03, 8.11, 0.18], [5.67, 3.95, 8.3], [10.73, 6.44, 3.83], [2.22, 0.88, 2.19], [5.65, 10.75, 0.75], [3.14, 6.89, 3.48], [5.67, 6.82, 4.43], [0.27, 9.03, 8.51], [9.92, 9.46, 3.96], [6.66, 10.5, 9.02], [1.11, 3.62, 2.59], [5.75, 8.07, 7.9], [3.38, 2.64, 8.57], [2.5, 5.47, 0.97], [8.57, 6.73, 4.84], [9.43, 4.17, 3.98], [5.63, 1.9, 9.79], [8.17, 1.23, 10.46], [5.85, 0.96, 5.71], [7.35, 3.14, 5.75], [4.12, 6.71, 6.46], [5.23, 5.41, 2.34], [6.2, 2.55, 3.51], [2.18, 2.19, 4.57], [7.14, 6.52, 9.05], [4.8, 4.47, 5.08], [8.82, 0.12, 1.99], [6.67, 5.77, 6.57], [2.06, 7.47, 10.05], [4.25, 3.69, 0.08], [0.2, 3.59, 8.34], [2.34, 4.9, 9.21], [4.64, 8.67, 10.4], [4.53, 6.21, 10.22], [10.37, 1.42, 3.64], [7.99, 0.73, 4.44], [1.89, 4.89, 4.82], [4.74, 9.26, 5.82], [10.42, 10.05, 6.3], [1.53, 10.44, 4.43], [8.59, 8.31, 7.34], [1.84, 2.59, 0.09], [10.0, 5.15, 6.37], [3.97, 0.04, 9.31], [7.79, 1.97, 7.97], [8.53, 4.52, 8.54]], "Si": [[9.63, 5.5, 4.82], [4.52, 0.08, 5.54], [0.5, 9.45, 5.07], [5.45, 0.33, 9.98], [8.6, 7.61, 0.6], [4.7, 6.89, 3.14], [4.34, 8.23, 7.0], [9.72, 9.38, 7.58], [4.75, 3.15, 9.34], [9.23, 1.24, 0.87], [9.25, 0.3, 3.54], [2.81, 5.99, 10.26], [7.86, 5.3, 9.87], [2.16, 3.64, 3.88], [10.15, 4.88, 7.96], [2.46, 0.78, 3.77], [6.88, 1.9, 4.84], [7.92, 0.78, 8.95], [5.31, 5.86, 5.69]]}}, "density": {"method": "The volume that VASP's r²SCAN+rVV10 gave after the learned potential's quench.", "known_error": "It was 4% from the measured density (root mean square) in 45 oxide glasses and dense films.", "g_per_cm3": 2.6}, "thermal_conductivity": {"method": "Calculated by the harmonic theory of Allen and Feldman, in r²SCAN+rVV10 without spin, by our plane-wave PAW DFT code. That relaxed the cell's atoms again at its volume, to 0.003 eV/Å, and found its force constants by perturbation theory, at 500 eV and Γ. They were interpolated to 4×4×4 wavevectors, with the long-ranged forces of the Born charges. A mode's diffusivity sums its couplings to the others by the heat flux, and we gave that sum's delta function a Gaussian's standard deviation of 1.6 meV, which is four spacings of the lower half of the modes. The modes have Bose–Einstein statistics, and the structure is frozen at every temperature. Anharmonicity, the long free paths of sound waves, any electrons' heat and a film's interfaces are left out.", "known_error": "It usually reads low, and it failed its check on films. For about 55 bulk oxide glasses at room temperature, it gave a median 0.8 of the measured value, and 0.65 to 1.1 for eight in ten. About a quarter of those were measured as diffusivities, which we multiplied by our own heat capacities. For 19 oxide and nitride films the median was 0.8 too, but that range was 0.5 to 1.6, and it predicted the changes between one laboratory's films no better than assuming none. In–Zn and In–Ga–Zn oxides read 0.45 to 0.75, and no oxide of Hf or Zr could be checked. Other temperatures are nearly unchecked, and the cold values can be much lower still, as Si₃N₄'s was at 100 K.", "at_300_k_w_per_m_k": 1.0, "along_x_y_and_z_at_300_k_w_per_m_k": [0.991, 1.02, 0.99], "by_temperature_w_per_m_k": {"100 K": 0.448, "150 K": 0.655, "200 K": 0.806, "250 K": 0.918, "300 K": 1.0, "400 K": 1.11, "500 K": 1.18, "600 K": 1.23}}, "dielectric_response": {"method": "Perturbation theory in r²SCAN+rVV10 by our DFT code, on a shifted 2×2×2 mesh, with the ions' part from the harmonic modes at Γ. One soft mode can dominate that part in a cell.", "known_error": "These weren't themselves checked against measurements. In 356 oxide cells both constants were a median 2% above those of a method in VASP, whose static constant erred by about 25% against measured oxides. That one was 1.6 to 1.8 times too high for five of nine films with much La or Zr, and only 0.4 to 0.6 of the four highest measured constants, those of Nb₂O₅, SrTa₂O₆, LaLuO₃ and a bismuth borate.", "electronic_dielectric_constant": 2.42, "static_dielectric_constant": 5.36, "mean_born_charges_e": {"Al": 2.73, "O": -1.67, "Si": 3.16}}, "run_times": ["r²SCAN+rVV10 relaxation, perturbation theory with a field and Allen–Feldman sums in our DFT code (97 atoms): 324 s on 16 vCPUs (AMD EPYC)."]}